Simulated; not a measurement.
{"formula": "Ti3TaO8", "space_group": "P2", "property": "surface energy and band edges", "of": {"face": "(0 0 1)", "terminations": ["2 O, with Ti at 0.76 Å and Ta at 0.87 Å beneath it as cut", "2 O, with Ti at 0.77 Å, Ti at 0.88 Å, 2 O at 1.66 Å, 2 O at 2.50 Å and Ta at 3.29 Å beneath it as cut"]}, "method": {"name": "r²SCAN on a slab, with HSE06 for the band edges that are marked so", "program": "dft", "known_error": "Magnets with a gap are untested, and on ten faces of other crystals ionisation energies were on average 0.8 eV too low in r²SCAN and 0.4 eV off in HSE06, and up to 1.7 and 1.1 too low."}, "notes": ["Those differ slightly, which adds to the error of any difference between the runs, and can by itself fail a check.", "The slab was started in the crystal's magnetic order, and no other was tried at the face.", "The band edges given are the crystal's own.", "The surface stress is rough: in our test on one face of a metal, it went from 0.8 to 1.9 N/m with the mesh and the thickness.", "The cut breaks 11.7 Ti–O (1.97 to 1.99 Å) and 3.9 Ta–O (1.99 Å) bonds per nm², for the two new faces together.", "The slab's two sides differ, so its energy and stress are their means, and any pair of numbers is in the order of the terminations.", "The slab's atoms weren't shaken in DFT, so any distortion that orders the orbitals at the face may have been missed. In our tests with a U on six faces whose ions have a choice of orbitals, shaking lowered two surface energies, by 12 and 23%.", "The slab is bare and stoichiometric. A learned potential (PET-OMat) chose its cut and starting positions, from which r²SCAN relaxed it, with its middle held. A reconstruction may have been missed.", "The values leave out spin–orbit coupling.", "The remaining notes are on the crystal's structure and ground state.", "r²SCAN can choose the wrong magnetic order, or give one to a crystal that really has none."], "caution": "Some of these results are doubtful; see the notes after them.", "values": {"mean_surface_energy_J_per_m2": 1.43, "ionisation_energy_eV": [4.34, 4.3], "electron_affinity_eV": [4.1, 4.06], "ionisation_energy_hse06_eV": [5.31, 4.55], "electron_affinity_hse06_eV": [4.3, 3.54], "work_function_eV": [4.18, 4.14], "mean_tensile_surface_stress_averaged_over_directions_N_per_m": 0.7, "outer_atoms_move_out_from_slab_middle_A": [{"O": -0.02}, {"O": -0.1}]}, "structure": {"cell": {"a": 4.617, "b": 5.564, "c": 4.988, "beta": 90.76}, "sites": [["Ti", "1a", 0, 0, 0], ["Ti", "1b", 0, 0.6887, 0.5], ["Ti", "1c", 0.5, 0.526, 0], ["Ta", "1d", 0.5, 0.1855, 0.5], ["O", "2e", 0.2294, 0.9699, 0.6635], ["O", "2e", 0.2327, 0.7263, 0.1651], ["O", "2e", 0.2714, 0.2283, 0.167], ["O", "2e", 0.2755, 0.4697, 0.6683]], "relaxed_in": "r²SCAN", "starting_structure": "a guess, made by putting other elements into another crystal's structure, and relaxing or resizing it with learned potentials", "slab": {"atoms": 120, "thickness_A": 24.9, "surface_cell": {"a": 7.22, "b": 7.24, "gamma": 79.4}}}, "ground_state": {"method": "r²SCAN", "program": "dft", "energy_above_hull_meV_per_atom": 7, "magnetic_order": "antiferromagnetic"}, "notes_on_the_results": {"notes": ["The slab has next to no gap. That may be because its faces have states of their own or charge passes between them, but also because its d or f electrons have filled other orbitals than in the crystal, so all its values are doubtful.", "HSE06 was run on a mesh that is coarse for a slab with no gap, so its band edges are less sure.", "HSE06 changes the step in potential across the face by 0.5 eV, far more than usual, so its band edges are less sure.", "In r²SCAN+U (U = 1.4 eV on Ti) the crystal has a gap of 0.46 eV. Here it's relaxed and cut without the U, which our slabs keep only for closed shells, or for magnets with a clear gap. The slab's d or f electrons may still have settled in other orbitals than the crystal's, which isn't checked directly.", "Another cut of this face gives 1.39 J/m², as the mean of its two sides.", "The remaining notes are on the crystal's structure and ground state.", "In its magnetic order, a distortion strains the crystal by up to 0.3% and shifts atoms by up to 0.07 Å, which is averaged out in the structure that is given.", "In r²SCAN, a gap as narrow as this crystal's is often half the real one, or less."]}, "run_times": {"this_property": ["The learned potential PET-OMat, first guess at the structure, which DFT may not use (24 atoms): 8 s on 4 vCPUs (Intel Xeon).", "The learned potential PET-OMat, screening and relaxations of candidate slabs, 4 runs: from 1.8 min (at most 96 atoms, 1 face) to 5.5 min (at most 96 atoms, 9 faces) on 16 vCPUs, summing to 15 min.", "r²SCAN single point, 17 runs (spin-polarised): from 26 s (24 atoms, 120 k-points) to 14 min (72 atoms, 64 k-points, cell with vacuum) on 16 vCPUs (AMD EPYC), summing to 59 min.", "r²SCAN single point, 3 runs (120 atoms, 64 k-points, spin-polarised, cell with vacuum): 7.6 to 12 min each on 32 vCPUs, summing to 28 min.", "r²SCAN relaxation in a fixed cell (48 atoms, 16 k-points, spin-polarised, cell with vacuum, 13 steps): 36 min on 16 vCPUs (AMD EPYC).", "r²SCAN relaxation in a fixed cell, 10 runs (spin-polarised, cell with vacuum): from 1.8 min (48 atoms, 16 k-points, 6 steps) to 13 min (120 atoms, 25 k-points, 6 steps) on 16 vCPUs (AMD EPYC), summing to 67 min.", "r²SCAN single point, 3 runs (72 atoms, 64 k-points, spin-polarised, cell with vacuum): 58 to 87 min each on 16 vCPUs (AMD EPYC), summing to 3.6 h.", "r²SCAN single point with band energies (72 atoms, 64 k-points, bands at 20 k-points, spin-polarised, cell with vacuum): 9.3 min on 16 vCPUs (AMD EPYC).", "r²SCAN single point with band energies (120 atoms, 64 k-points, bands at 20 k-points, spin-polarised, cell with vacuum): 9.7 min on 32 vCPUs (AMD EPYC).", "HSE06 single point with band energies (24 atoms, 3×3×3 k-mesh, bands at 7 k-points, spin-polarised): 1.8 min on 16 vCPUs (AMD EPYC).", "r²SCAN single point with band energies, 2 runs (24 atoms, bands at 1 k-point, spin-polarised): 13 s (3×3×3 k-mesh) and 22 s (80 k-points) on 16 vCPUs (AMD EPYC).", "r²SCAN single point with band energies (120 atoms, 64 k-points, bands at 20 k-points, spin-polarised, cell with vacuum): 12 min on 32 vCPUs (AMD EPYC).", "r²SCAN single point, 2 runs (9 k-points, spin-polarised, cell with vacuum): 45 s (48 atoms) and 64 s (72 atoms) on 16 vCPUs (AMD EPYC).", "r²SCAN single point (120 atoms, 64 k-points, spin-polarised, cell with vacuum): 7.8 min on 32 vCPUs (AMD EPYC).", "HSE06 single point, 4 runs (9 k-points, spin-polarised, cell with vacuum): from 4.6 min (48 atoms) to 17 min (72 atoms) on 16 vCPUs (AMD EPYC), summing to 42 min.", "r²SCAN relaxation in a fixed cell (120 atoms, 25 k-points, spin-polarised, cell with vacuum, 7 steps): 11 min on 16 vCPUs (AMD EPYC).", "Together these used 154 vCPU-hours.", "These runs were for 4 cuts of its faces together."]}}